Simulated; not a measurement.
{"formula": "Rb2LiPuBr5", "space_group": "Cmc2_1", "property": "orbital make-up of the electronic states", "method": {"name": "r²SCAN+U (U = 1 eV on Pu), with Löwdin's projections of the states", "program": "dft", "known_error": "We haven't tested it with a U on an f shell, and without a U another choice of orbitals often changes a share by 10 to 60% of itself, and typically moves a centre by 0.1 eV, or by 0.3 for an early metal's d and 0.7 for a metal's p."}, "notes": ["The DFT code projects the states on free atoms' orbitals, made orthogonal by Löwdin's method, and our own script averages over energy, so counts and shares are approximate.", "A shell's centre is the mean energy of the middle 80% of its filled states, over all its element's atoms, and its marks are the means around their 10% and 90% points. Its count includes its share of the bonds, so a formally empty shell has one too.", "Energies are from the valence-band top, and states are counted down to −12 eV, or −17 for Rb 4p, Pu 6d and Br 4p. A shell may have gaps between its marks, so its centre is a mean and needn't be a level. Weight in a distant band can pull a mark far out, and the centre too.", "The U lowers the filled states of the shell that it acts on and raises the empty ones, so these figures depend on its size.", "In reality the 5f states of Pu are much changed by spin–orbit coupling and by correlation, which are left out, so their figures are only a rough guide.", "The shares of the highest filled and the lowest empty state are means over any states that are degenerate with them. Those within 0.3 eV can differ, since a flatter band nearby can outweigh that state.", "The rest of the states lies in shells that aren't named, such as most elements' outer s, or in no orbital, as between the atoms. Most metals' empty p shells aren't projected on, so their neighbours' counts and shares take in part of that weight.", "The d shell of Pu is wide enough to take in part of the neighbours' states, so its weight in the filled states can be too high.", "These states are calculated without spin–orbit coupling, which would split Br 4p and Rb 4p.", "The remaining notes are on the crystal's structure and ground state.", "In our tests, r²SCAN+U put plutonium's dihalides, Pu₂Cl₅ and Pu₂Br₅ 40 to 110 meV per atom below mixtures of the metal and the trihalide. That is doubtful, since a study of the phase diagram of Pu and PuCl₃ found no lower chloride (Los Alamos report LADC-5728).", "The ground state's two gaps alone don't show whether spin–orbit coupling has inverted the bands.", "With spin–orbit coupling a gap in r²SCAN+U is usually too narrow, unless the bands are inverted, so it needn't be nearer the real one than the gap without.", "r²SCAN+U can choose the wrong magnetic order, or give one to a crystal that really has none."], "caution": "The crystal's structure or ground state is in some doubt; see the notes after the results.", "values": {"filled_shells": {"Rb 4p": {"electrons_per_atom": 6.0, "centre_eV": -12.84, "lower_mark_eV": -12.9, "upper_mark_eV": -12.8}, "Pu 6d": {"electrons_per_atom": 1.1, "centre_eV": -5.36, "lower_mark_eV": null, "upper_mark_eV": -4.2}, "Pu 5f": {"electrons_per_atom": 6.0, "centre_eV": -0.42, "lower_mark_eV": -1.0, "upper_mark_eV": -0.1}, "Br 4p": {"electrons_per_atom": 5.6, "centre_eV": -4.86, "lower_mark_eV": -5.7, "upper_mark_eV": -4.1}}, "shares_within_0.3_eV_of_the_valence_band_top_percent": {"Pu 5f": 97, "Br 4p": 1, "Pu 6d": 1, "the rest": 1}, "shares_within_0.3_eV_of_the_conduction_band_bottom_percent": {"Pu 6d": 66, "Br 4p": 4, "Pu 5f": 2, "the rest": 28}, "shares_of_the_highest_filled_state_percent": {"Pu 5f": 95, "Br 4p": 4}, "shares_of_the_lowest_empty_state_percent": {"Pu 6d": 76, "Br 4p": 3, "the rest": 22}, "other_spins_edge_below_the_valence_band_top_eV": 3.89, "other_spins_edge_above_the_conduction_band_bottom_eV": 0.48, "top_and_bottom_have_opposite_spins": false}, "structure": {"cell": {"a": 4.519, "b": 19.402, "c": 14.247}, "sites": [["Rb", "4a", 0, 0.1064, 0], ["Rb", "4a", 0, 0.128, 0.3544], ["Li", "4a", 0, 0.452, 0.2558], ["Pu", "4a", 0, 0.1977, 0.6595], ["Br", "4a", 0, 0.0409, 0.6703], ["Br", "4a", 0, 0.2919, 0.0169], ["Br", "4a", 0, 0.3169, 0.3047], ["Br", "4a", 0, 0.3506, 0.6747], ["Br", "4a", 0, 0.5058, 0.4106]], "relaxed_in": "r²SCAN+U (U = 1 eV on Pu)", "starting_structure": "a calculated one from the Alexandria database"}, "ground_state": {"method": "r²SCAN+U", "program": "dft", "energy_above_hull_meV_per_atom": 0, "magnetic_order": "ferromagnetic", "kind_of_order_is_decided_in_this_method": false}, "notes_on_the_results": {"notes": ["Part of Pu 6d lies far down, among the s bands, which pull its lower mark down to −7.6 eV, so that isn't given as a value.", "The highest energy at which Rb 4p holds most of the states is −12.69 eV, and the next band begins 6.45 eV above that.", "The remaining notes are on the crystal's structure and ground state.", "The lowest calculated mixture of competing phases rests on the fitted energy of Pu, with which that metal's compounds can be off by 1 eV for each of its atoms. Alloys and other metal-rich compounds of Pu are left out in r²SCAN+U, and one of them might lower the mixture.", "The ground state's moments on plutonium are the spins alone, without the orbital moments that spin–orbit coupling brings. The real moments on plutonium, and their order, may be quite different, or they may vanish.", "The magnetic order is undecided, since the lowest states are too close to rank with confidence.", "The electrons with a U may settle in several states, and this is the lowest that a search found in this cell."]}, "run_times": {"this_property": ["r²SCAN+U single point with density of states (18 atoms, 147 k-points, 676-point k-mesh for the density of states, spin-polarised): 8.9 min on 16 vCPUs (Intel Xeon)."]}}